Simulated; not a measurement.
{"formula": "Li2Mg2(SO4)3", "space_group": "Pbcn", "property": "point defect", "of": {"defect": "Zn on Li's site"}, "method": {"name": "HSE06 supercell at one k-point, with the atoms held where r²SCAN left them after a search in PBEsol, and corrected for its size", "program": "VASP 6.6.1, with our DFT code for the band gap and the permittivities, and pydefect 0.10.1 for the correction"}, "notes": ["Charges from +1 to −1 were calculated, in a supercell of 76 atoms whose images lie 8.6 Å apart. There, at one mean-value k-point, away from Γ, VASP relaxed twelve defect structures with PBEsol, and then, with r²SCAN, the best at each charge that the defect held. A relaxation stops, often at its first step in the second functional, once it is predicted to gain under 4 meV more in the first or 8 meV in the second, and that gain is counted. One that runs out of steps may have up to 50 meV left. The size correction (after Kumagai and Oba) uses a static permittivity of 5.2 to 5.5 by axis.", "Only the nearest neighbours are listed, so longer bonds may be left out.", "The remaining notes are on the crystal's structure and ground state.", "The gap in r²SCAN is typically 20 to 30% too narrow, by our tests."], "caution": "Some of these results are doubtful; see the notes after them.", "values": {"host_band_gap_eV": 7.77, "stable_charges": [1, -1], "further_charges_may_be_stable": true, "transition_levels": [{"charges": "+1/-1", "above_valence_band_eV": 5.28, "below_conduction_band_eV": 2.48}]}, "structure": {"cell": {"a": 12.143, "b": 8.56, "c": 8.707}, "sites": [["Li", "8d", 0.1808, 0.2146, 0.2233], ["Mg", "8d", 0.1106, 0.2542, 0.5417], ["S", "4c", 0, 0.4528, 0.25], ["S", "8d", 0.1484, 0.1049, 0.8953], ["O", "8d", 0.0353, 0.1483, 0.9305], ["O", "8d", 0.0629, 0.4535, 0.6412], ["O", "8d", 0.0786, 0.3491, 0.332], ["O", "8d", 0.16, 0.0672, 0.3925], ["O", "8d", 0.1819, 0.1671, 0.7432], ["O", "8d", 0.2226, 0.1697, 0.015]], "relaxed_in": "r²SCAN", "starting_structure": "a measured one from the Crystallography Open Database"}, "ground_state": {"method": "r²SCAN", "program": "our DFT code", "energy_above_hull_meV_per_atom": 0, "magnetic_order": "none"}, "notes_on_the_results": {"notes": ["VASP then ran HSE06 on three of the defect's structures and on the perfect cell, with the atoms held. Those are the states that were stable in r²SCAN or might become so, and the hybrid hasn't tested any other charge. The valence-band top is the perfect cell's highest level, moved by r²SCAN's step from its k-point to the true top, and the gap of 7.8 eV is HSE06's by our DFT code.", "As the Fermi level rises through the gap, the defect's charge goes from +1 to −1. (+1/−1) lies 5.28 eV above the valence-band top and 2.48 eV below the conduction-band bottom. It takes more than one electron at once, but there the charge 0 lies 0.09 eV higher, so near that a negative U isn't shown.", "Counting from the valence-band top, the study from r²SCAN's energies, in the same gap, has (+1/−1) at 5.23 eV.", "At a charge of +1, it has 4 O at 1.91 to 2.01 Å, where Li had 4 O at 1.92 to 1.96 Å. At a charge of −1, it has 9 O at 2.50 to 3.05 Å, 1 Li at 2.90 Å and 1 S at 2.91 Å, where Li had 4 O at 1.92 to 1.96 Å (of which 1 O is now 3.90 Å away), and lies 1.9 Å off the site.", "HSE06 often makes so wide a gap too narrow, by a few tenths of an eV or, in the widest, by over 2 eV, so levels may lie further from one edge or both than is given, and one just inside the true gap may be missed."], "on_the_method": {"known_error": "Twenty donors' levels were 0.13 eV from measured ones on average, but the eight deeper than 0.1 eV were 0.3 off and the worst 1.2."}}, "run_times": {"this_property": ["Our DFT code, r²SCAN single point (76 atoms, 18 k-points): 9 s on 16 vCPUs (AMD EPYC).", "Our DFT code, HSE06 single point (76 atoms, 8 k-points): 5.8 min on 32 vCPUs (Intel Xeon).", "Our DFT code, r²SCAN single point with band energies (76 atoms, 24 k-points, bands at 4 k-points): 12 s on 16 vCPUs (AMD EPYC).", "Our DFT code, r²SCAN DFPT Γ-point phonons, permittivity and Born charges with their ground state (76 atoms, 18 k-points, further k-points of its own for the field's response): 9.7 min on 16 vCPUs (Intel Xeon).", "pydefect, finite-size charge corrections, 13 runs: 2 to 3 s each on 4 vCPUs (AMD EPYC), summing to 33 s.", "Its runs, timed or not, include those on the perfect crystal, and the semilocal search for the defect's structures."]}}